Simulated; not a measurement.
{"formula": "Cd4Te3Se", "space_group": "R3m", "property": "large polarons", "method": {"name": "r²SCAN+rVV10, by Fröhlich's model and Feynman's solution of it, from the band masses, the Born charges and the vibrations at Γ, with the response to a field in r²SCAN", "program": "dft", "known_error": "In our tests on six simple semiconductors and halides, the electrons' coupling lay within 20% of the value that follows from measurements in five (listed by Devreese, arXiv:cond-mat/0004497) and was half of it in CuCl (whose measured phonon we took from memory), and holes, edges of d or f bands and compounds of Pb, Bi or Po weren't tested."}, "notes": ["Spin–orbit coupling is left out. Where the edge is made of the p, d or f levels of Te or Se, it can change a mass severalfold, and the other values change with the mass.", "Masses are in electron masses, at the polar phonons' energy from each band edge, and α is the Fröhlich coupling. The model leaves out short-range forces, which can trap a carrier whatever its α.", "The remaining notes are on the crystal's structure and ground state.", "Without spin–orbit coupling, a narrow gap in r²SCAN+rVV10 of a compound of Sb, Te, Hg or Tl can be too wide as well as too narrow.", "With spin–orbit coupling a gap in r²SCAN+rVV10 is usually too narrow, so it needn't be nearer the real one than the gap without."], "caution": "Some of these results are doubtful; see the notes after them.", "structure": {"cell": {"a": 4.536, "c": 44.43}, "sites": [["Cd", "3a", 0, 0, 0], ["Cd", "3a", 0, 0, 0.2473], ["Cd", "3a", 0, 0, 0.4948], ["Cd", "3a", 0, 0, 0.7424], ["Te", "3a", 0, 0, 0.184], ["Te", "3a", 0, 0, 0.4315], ["Te", "3a", 0, 0, 0.9364], ["Se", "3a", 0, 0, 0.6829]], "relaxed_in": "r²SCAN+rVV10", "starting_structure": "a calculated one from the Alexandria database"}, "values": {"electron_frohlich_coupling": 0.313, "electron_polaron_binding_meV": 6.8, "electron_polaron_mass_m_e": 0.099, "hole_frohlich_coupling": 0.744, "hole_polaron_binding_meV": 16, "hole_polaron_mass_m_e": 0.58, "mean_longitudinal_polar_phonon_meV": 22}, "ground_state": {"method": "r²SCAN+rVV10", "program": "dft", "energy_above_hull_meV_per_atom": 14, "magnetic_order": "none"}, "notes_on_the_results": {"notes": ["ε∞ is 7.38 and ε₀ is 10.5, and 1/ε∞ − 1/ε₀, as a mean over directions, is 0.0407. The longitudinal polar modes that screen most lie at about 22 meV.", "Electrons, at Γ: the conductivity mass is 0.094, and α uses ⟨√m⟩² = 0.094. Summed over the polar modes, α is 0.31, and with a mean phonon of 22 meV the length √(ħ/2mω) is 43.3 Å. The polaron is bound by 6.8 meV, and its mass is 0.099.", "Holes, at Γ: the conductivity mass is 0.49, and α uses ⟨√m⟩² = 0.53, over 2 bands. Summed over the polar modes, α is 0.74, and with a mean phonon of 22 meV the length √(ħ/2mω) is 18.2 Å. The polaron is bound by 16.2 meV, and its mass is 0.58. With the band's anisotropy, the coupling is taken to add to the polaron's mass as α = 0.94 would in a round band. By direction and band, the masses run from about 0.082 to 2.8 or more, so one mass stands for them only roughly.", "With so narrow a calculated gap, ε∞ and a light band's mass can be far off, and the polarons' values with them.", "The remaining notes are on the crystal's structure and ground state.", "Another structure of this formula, one from the Materials Project in space group Pmm2, lies 6 meV per atom below the crystal."]}, "run_times": {"this_property": ["r²SCAN+rVV10 finite-difference Γ-point phonons with their ground state (8 atoms, 128 k-points): 89 s on 16 vCPUs (AMD EPYC).", "r²SCAN DFPT permittivity and Born charges with their ground state (8 atoms, 128 k-points, 432-point k-mesh for the density and further k-points of its own for the field's response): 1.9 min on 16 vCPUs (AMD EPYC).", "r²SCAN+rVV10 single point with band energies (8 atoms, 100 k-points, bands at 56 k-points): 27 s on 4 vCPUs (AMD EPYC).", "Together these used 56 vCPU-minutes."]}}